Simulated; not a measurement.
{"fragment": "MoO(OH)Cl2", "formula": "MoHO2Cl2", "face": "tetragonal MoSi₂(112)", "about": "Part of a network of reactions for the thermal atomic layer deposition of MoSi2 on itself. The slab was cut from the crystal at rev-vdW-DF2's lattice (a = 3.215, c = 7.867 Å), and is 8.3 Å thick, with its lowest 57% of atoms held and Si outermost. In rev-vdW-DF2 it had the lowest surface energy of 19 endings of 9 low-index faces that aren't polar, each in its smallest cell, at chemical potentials midway between those of the film's equilibria with its two neighbouring solids. In rev-vdW-DF2's tests of this slab with Cl, CO and an adatom, a finer k-mesh than the energies' moved an energy of adsorption by up to 0.02 eV (1.8%), a wider cell (where the site was the same) by 0.03 eV (2.3%), and more held layers by 0.09 eV (7.4%), where the percentages are of those energies' mean size. Its outer atoms shift off their symmetric places, in patterns that lie within 0.02 eV a cell of one another. The film is taken to be this form of the crystal, though it may grow in another, or be amorphous.", "method": "Plane-wave PAW DFT. rev-vdW-DF2 made the structures and vibrations, from starts that learned potentials proposed, and r²SCAN+rVV10, optB88-vdW and RPBE are single points on those structures. optB88-vdW is close kin to rev-vdW-DF2, so their agreement shows little, and RPBE has no dispersion, so it binds large fragments too weakly. A star marks what is adsorbed. Each fragment is alone in its cell on a clean face, where a film that grows is crowded and rough. Energies are electronic, with no zero-point energy unless they say so. The slab is Mo24Si60, with its lowest 48 atoms held, in a cell of 1.24 nm² by 25 Å, with a dipole correction. Its k-mesh is 2×2 shifted for structures and 3×3 for energies, which are extrapolated from a Gaussian smearing of 0.2 eV. Each energy had a search for lower electronic states. rev-vdW-DF2's also tested for a magnet, and the other methods have spin only where it found one. Free molecules and solids were relaxed in rev-vdW-DF2 too, in cells and meshes of their own, and each method has one cutoff for them and the slab. Atoms count as bonded within 1.22 times the sum of their covalent radii plus 0.1 Å, and hollows of different stacking aren't told apart. Wavenumbers are with the slab held still, so by the reduced mass the stretch of a bond to one of its atoms is too low, by up to about half where that atom is much the lighter.", "search": "The learned potential PET-MAD relaxed 112 starts, which were made by docking it at random sites. It then tried 96 changes to the lowest. Another learned potential relaxed 144 more starts. DFT relaxed 6 of the proposed structures. Its state came from none of those searches' starts, but from a second search or a saddle's descent.", "known_errors": ["Against 9 binding energies of H, O and small molecules on Ru, Rh and Ir, derived from measurements, the mean absolute error was 0.33 eV (29% of the mean size) in rev-vdW-DF2, 0.49 (43%) in r²SCAN+rVV10, 0.33 (29%) in optB88-vdW and 0.29 (25%) in RPBE. In rev-vdW-DF2, all of them were too strong. RPBE's error is mostly that of NH₃ and two alkanes, which it binds too weakly or not at all. In rev-vdW-DF2, 7 differences between them of over 0.2 eV (0.61 on average) were 25% off, and 100% had the right sign. So rev-vdW-DF2 missed our pass mark (0.2 eV and 25%, with differences under 50% off and 85% right in sign). Trends between faces are barely tested. No measured case had a halogen, a precursor or a large ligand, or was on Mo or a compound.", "In all 26 whole reactions that were checked against tabulated enthalpies (of metal halides, carbonyls and RuO₄), all four methods put the way from the gaseous precursor to the film too far uphill, by a mean 1.6 to 1.9 eV a molecule (47% to 57% of the mean size). Their spread doesn't show this error, and how it's shared among the steps is unknown.", "A random 75 early fragments were searched again, about three times as hard and from another seed. In rev-vdW-DF2 that found a state over 0.1 eV lower (3% of a mean formation energy) in 6 of them, by at most 0.8 eV. The larger ones among them had had about 50 to 65 starts on PET-MAD, where later ones have 112."], "first_starts_that_became_something_else_on_PET-MAD": {"MoO(OH)Cl* + Cl*": 30, "MoOCl2* + OH*": 13, "MoO(OH)* + 2 Cl*": 4, "Mo(OH)Cl2* + O*": 3, "others": 3}, "formation_energy_eV": {"reaction": "Mo(solid) + 2 HCl(g) + 2 H2O(g) → MoO(OH)Cl2* + 2.5 H2(g)", "rev-vdW-DF2": -3.76, "r²SCAN+rVV10": -4.15, "optB88-vdW": -4.05, "RPBE": -2.3, "range": "1.85 eV, 52% of their mean size (0.39 eV without RPBE)", "signs": "agree"}, "in_rev-vdW-DF2": {"bonded": "Mo to 2 Mo and 5 Si; Cl to 1 Si; O to 1 Si; O to 1 Mo and 1 Si", "bonds_to_the_slab_Å": {"Mo1–Si(s)": [2.52, 2.59, 2.6, 2.64, 2.64], "Mo1–Mo(s)": [3.1, 3.19], "Cl3–Si(s)": [2.18], "O4–Si(s)": [1.73], "O6–Si(s)": [1.7], "O6–Mo(s)": [2.14]}, "own_bonds_Å": {"Mo1–Cl2": 2.46, "Mo1–Cl3": 2.71, "Mo1–O4": 2.33, "O4–H5": 0.99, "Mo1–O6": 2.11}, "bader_charge_e": -2.49, "bader_charges_e": {"Mo1": 0.88, "Cl2": -0.6, "Cl3": -0.67, "O4": -1.34, "H5": 0.59, "O6": -1.35}, "work_function_eV": {"clean": 4.58, "with_it": 5.08}, "d_band_centre_of_the_bonded_atoms_when_clean_eV": -0.28, "largest_move_of_a_slab_atom_Å": 0.48, "poses_and_their_eV_above_it_on_the_structures_mesh": [["Mo to 2 Mo and 5 Si; Cl to 1 Si; O to 1 Si; O to 1 Mo and 1 Si", 0.0], ["Mo to 2 Mo and 5 Si; Cl to 1 Si; O to 1 Si; O to 1 Mo and 1 Si", 0.21], ["Mo to 1 Mo and 3 Si; O to 1 Si (×2)", 0.37], ["Mo to 1 Mo and 4 Si; Cl to 1 Si; O to 1 Si (×2)", 0.73], ["Mo to 2 Mo and 5 Si; Cl to 1 Si; O to 1 Si; O to 1 Mo and 1 Si", 0.76], ["Mo to 2 Si; Cl to 1 Si; O to 1 Si", 0.85]], "structure_Å": "Mo1 0.00 0.00 0.75; Cl2 0.30 1.56 2.63; Cl3 0.72 -2.09 2.31; O4 -2.09 0.25 1.74; H5 -1.79 0.93 2.39; O6 2.01 0.56 0.45; Si(s) -0.10 0.00 -1.78; Mo(s) -0.91 2.39 -1.16; Mo(s) 2.31 -0.84 -1.14; Si(s) 1.42 1.89 -0.43; Si(s) -1.65 -1.65 -0.50; Si(s) -2.39 0.78 0.12; Si(s) 0.70 -2.43 0.16"}, "run_times": ["a search for a fragment's poses with the learned potential PET-MAD (90 atoms): 960 s on 16 vCPUs (AMD EPYC).", "relaxations with a learned potential, and not DFT (90 atoms): 35 s on one shared H100.", "rev-vdW-DF2 relaxation of a slab, 7 runs (84 to 90 atoms): 23 to 227 s each on 16 vCPUs (AMD EPYC, Intel Xeon).", "rev-vdW-DF2 single point on a slab, with a search for lower electronic states, 3 runs (84 to 90 atoms): 16 to 213 s each on 16 vCPUs (AMD EPYC).", "r²SCAN+rVV10 single point on a slab, with a search for lower electronic states, 2 runs (84 to 90 atoms): 92 to 288 s each on 16 vCPUs (AMD EPYC, Intel Xeon).", "optB88-vdW single point on a slab, with a search for lower electronic states, 2 runs (84 to 90 atoms): 29 to 95 s each on 16 vCPUs (AMD EPYC, Intel Xeon).", "RPBE single point on a slab, with a search for lower electronic states, 2 runs (84 to 90 atoms): 41 to 44 s each on 16 vCPUs (AMD EPYC, Intel Xeon).", "rev-vdW-DF2 force constants of an adsorbate by finite differences in the DFT code (90 atoms): 1,465 s on 16 vCPUs (Intel Xeon)."]}